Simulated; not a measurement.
{"series": "ZrO2 with 2n La on cation sites, n Ti on cation sites and n anion vacancies, in a cell of 32 formula units, stress-free", "what_changes": "the number n", "about": "These values are gathered from the members' own records, and the series may have further members that aren't given here. A pair of members is compared in the methods that have both. The methods disagree on it if two put it in opposite orders, each by more than any stated margin, and it's otherwise too close to tell if one is within that margin. Signs are counted likewise. A percentage is null where the mean size is within the margin. Agreement between methods doesn't show that they're right.", "quantities": [{"quantity": "the monoclinic (P2₁/c) phase's energy over the polar phase's, in meV per formula unit", "methods_and_checks": ["DFT, from structures that the learned potential PET-MAD proposed. Each semilocal functional has its own relaxations, and any other method is a single point on those of r²SCAN+rVV10. The nearest checks against measurements follow, for r²SCAN+rVV10. The tetragonal phase's energy over the monoclinic's at 0 K, against the heats of that change in hot HfO2 and ZrO2: 28% too high on 2 values (mark 30%); the change is 98% off. This missed our marks. Whether the dopants with which one lab found a high remanent polarisation (Y, La, Sr, Ba, Nd, Sm and Er) favour polar over monoclinic HfO2, at 6.25%, more than those with a low one (Al, Ga, In, Mg, Co and Ni): 42 of 42 pairs go the right way. This met our marks. The order within either group wasn't tested. Which way HfO2's phases move with more Y, Sr, Ba, Mg or Ce, against experiment: 5 of 6 go the right way. This met our marks. The wrong one is Mg's."], "members": [{"member": "n = 0 (Zr32O64)", "r²SCAN+rVV10": -34.2, "r²SCAN": -50.4, "PBEsol": -52.7, "LDA": -39.5, "HSE06": -62.7, "RPA@r²SCAN": -39.3}, {"member": "n = 1 (Zr29La2TiO63)", "r²SCAN+rVV10": -13.7, "r²SCAN": -30.0, "PBEsol": -32.4, "LDA": -17.3, "HSE06": -44.2}, {"member": "n = 2 (Zr26La4Ti2O62)", "note": "The polar phase isn't kept in PBEsol and LDA. Its own record lists a doubt. The cell that is listed as the polar phase is strongly distorted, and lies 42% of the way to the tetragonal phase.", "r²SCAN": -11.6, "HSE06": -21.8}]}, {"quantity": "the tetragonal (P4₂/nmc) phase's energy over the polar phase's, in meV per formula unit", "methods_and_checks": ["DFT, from structures that the learned potential PET-MAD proposed. Each semilocal functional has its own relaxations, and any other method is a single point on those of r²SCAN+rVV10. The nearest checks against measurements follow, for r²SCAN+rVV10. The tetragonal phase's energy over the monoclinic's at 0 K, against the heats of that change in hot HfO2 and ZrO2: 28% too high on 2 values (mark 30%); the change is 98% off. This missed our marks. Whether the dopants with which one lab found a high remanent polarisation (Y, La, Sr, Ba, Nd, Sm and Er) favour polar over monoclinic HfO2, at 6.25%, more than those with a low one (Al, Ga, In, Mg, Co and Ni): 42 of 42 pairs go the right way. This met our marks. The order within either group wasn't tested. Which way HfO2's phases move with more Y, Sr, Ba, Mg or Ce, against experiment: 5 of 6 go the right way. This met our marks. The wrong one is Mg's."], "members": [{"member": "n = 0 (Zr32O64)", "r²SCAN+rVV10": 26.8, "r²SCAN": 30.4, "PBEsol": 26.0, "LDA": 10.1, "HSE06": 31.7, "RPA@r²SCAN": 24.3}, {"member": "n = 1 (Zr29La2TiO63)", "r²SCAN+rVV10": -12.2, "r²SCAN": -8.9, "PBEsol": -12.9, "LDA": -25.8, "HSE06": -11.1}, {"member": "n = 2 (Zr26La4Ti2O62)", "note": "The polar phase isn't kept in PBEsol and LDA. Its own record lists a doubt. The cell that is listed as the polar phase is strongly distorted, and lies 42% of the way to the tetragonal phase. The cell that is listed as tetragonal is so only on average. It has distorted with the cell's own period, and only 46% of the Hf and Zr that could have eight bonds keep them. An undistorted tetragonal phase would lie higher.", "r²SCAN": -29.6, "HSE06": -30.6}]}, {"quantity": "the polar phase's gap, in eV", "methods_and_checks": ["DFT, from structures that the learned potential PET-MAD proposed. Each semilocal functional has its own relaxations, and any other method is a single point on those of r²SCAN+rVV10. The gap counts a defect's level. The nearest checks against measurements follow. The HSE06 gap, against a film of Hf0.5Zr0.5O2: 6% too high on 1 value (mark 10%). This met our marks."], "members": [{"member": "n = 0 (Zr32O64)", "r²SCAN+rVV10": 4.4, "r²SCAN": 4.4, "PBEsol": 3.87, "LDA": 3.9, "HSE06": 5.52, "G₀W₀@r²SCAN": 5.76}, {"member": "n = 1 (Zr29La2TiO63)", "r²SCAN+rVV10": 3.43, "r²SCAN": 3.43, "PBEsol": 3.05, "LDA": 3.06, "HSE06": 4.67}, {"member": "n = 2 (Zr26La4Ti2O62)", "note": "The polar phase isn't kept in PBEsol and LDA. Its own record lists a doubt. The cell that is listed as the polar phase is strongly distorted, and lies 42% of the way to the tetragonal phase.", "r²SCAN+rVV10": 3.28, "r²SCAN": 3.28, "HSE06": 4.5}], "agreement": {"margin": 0.03, "all methods": {"on_each_member's_sign": {"agree": 3, "disagree": 0}, "on_each_pair's_order": {"agree": 3, "disagree": 0}}, "r²SCAN against r²SCAN+rVV10": {"on_each_member's_sign": {"agree": 3, "disagree": 0}, "on_each_pair's_order": {"agree": 3, "disagree": 0}, "mean_difference": 0.0, "mean_absolute_difference_as_percent_of_the_mean_size": 0.0, "mean_absolute_difference_in_changes_between_members_as_percent_of_their_mean_size": 0.0}, "HSE06 against r²SCAN+rVV10": {"on_each_member's_sign": {"agree": 3, "disagree": 0}, "on_each_pair's_order": {"agree": 3, "disagree": 0}, "mean_difference": 1.19, "mean_absolute_difference_as_percent_of_the_mean_size": 32.2, "mean_absolute_difference_in_changes_between_members_as_percent_of_their_mean_size": 10.7}, "PBEsol against r²SCAN+rVV10": {"on_each_member's_sign": {"agree": 2, "disagree": 0}, "on_each_pair's_order": {"agree": 1, "disagree": 0}, "mean_difference": -0.455, "mean_absolute_difference_as_percent_of_the_mean_size": 11.6, "mean_absolute_difference_in_changes_between_members_as_percent_of_their_mean_size": 15.5}, "LDA against r²SCAN+rVV10": {"on_each_member's_sign": {"agree": 2, "disagree": 0}, "on_each_pair's_order": {"agree": 1, "disagree": 0}, "mean_difference": -0.435, "mean_absolute_difference_as_percent_of_the_mean_size": 11.1, "mean_absolute_difference_in_changes_between_members_as_percent_of_their_mean_size": 13.4}}}, {"quantity": "the barrier to uniform reversal by the tetragonal structure, in meV per formula unit", "methods_and_checks": ["DFT, from structures that the learned potential PET-MAD proposed. Each semilocal functional has its own relaxations, and any other method is a single point on those of r²SCAN+rVV10. A barrier is its top over the starting state, so it leaves out the larger climb from any lower structure on the way. Barriers have no measured values. The nearest checks against measurements follow, for r²SCAN+rVV10. The steepest slope of a uniform reversal's energy against its polarisation, on the route where it's least, against the coercive fields along c of (111) HfO2 films with Ce, Y or Zr: 7.7 times as large on 5 values (mark 50%). This missed our marks. Films switch by nuclei and moving walls."], "members": [{"member": "n = 0 (Zr32O64)", "r²SCAN+rVV10": 42.2, "r²SCAN": 40.8, "PBEsol": 41.5, "LDA": 39.0, "HSE06": 41.1, "RPA@r²SCAN": 45.6}, {"member": "n = 1 (Zr29La2TiO63)", "r²SCAN+rVV10": 23.0, "r²SCAN": 20.7, "PBEsol": 21.5, "LDA": 20.2, "HSE06": 18.4}, {"member": "n = 2 (Zr26La4Ti2O62)", "note": "No value, as the reversed state relaxed to a structure nearer to the tetragonal phase."}], "agreement": {"margin": 2.0, "all methods": {"on_each_member's_sign": {"agree": 2, "disagree": 0}, "on_each_pair's_order": {"agree": 1, "disagree": 0}}, "r²SCAN against r²SCAN+rVV10": {"on_each_member's_sign": {"agree": 2, "disagree": 0}, "on_each_pair's_order": {"agree": 1, "disagree": 0}, "mean_difference": -1.85, "mean_absolute_difference_as_percent_of_the_mean_size": 5.7, "mean_absolute_difference_in_changes_between_members_as_percent_of_their_mean_size": 4.7}, "PBEsol against r²SCAN+rVV10": {"on_each_member's_sign": {"agree": 2, "disagree": 0}, "on_each_pair's_order": {"agree": 1, "disagree": 0}, "mean_difference": -1.1, "mean_absolute_difference_as_percent_of_the_mean_size": 3.4, "mean_absolute_difference_in_changes_between_members_as_percent_of_their_mean_size": 4.2}, "LDA against r²SCAN+rVV10": {"on_each_member's_sign": {"agree": 2, "disagree": 0}, "on_each_pair's_order": {"agree": 1, "disagree": 0}, "mean_difference": -3.0, "mean_absolute_difference_as_percent_of_the_mean_size": 9.2, "mean_absolute_difference_in_changes_between_members_as_percent_of_their_mean_size": 2.1}, "HSE06 against r²SCAN+rVV10": {"on_each_member's_sign": {"agree": 2, "disagree": 0}, "on_each_pair's_order": {"agree": 1, "disagree": 0}, "mean_difference": -2.85, "mean_absolute_difference_as_percent_of_the_mean_size": 8.7, "mean_absolute_difference_in_changes_between_members_as_percent_of_their_mean_size": 18.2}}}, {"quantity": "the barrier to uniform reversal across the cation planes, in meV per formula unit", "methods_and_checks": ["DFT, from structures that the learned potential PET-MAD proposed. Each semilocal functional has its own relaxations, and any other method is a single point on those of r²SCAN+rVV10. A barrier is its top over the starting state, so it leaves out the larger climb from any lower structure on the way. Barriers have no measured values. The nearest checks against measurements follow, for r²SCAN+rVV10. The steepest slope of a uniform reversal's energy against its polarisation, on the route where it's least, against the coercive fields along c of (111) HfO2 films with Ce, Y or Zr: 7.7 times as large on 5 values (mark 50%). This missed our marks. Films switch by nuclei and moving walls."], "members": [{"member": "n = 0 (Zr32O64)", "r²SCAN+rVV10": 129.1, "r²SCAN": 142.4, "PBEsol": 134.8, "LDA": 130.7, "HSE06": 163.8, "RPA@r²SCAN": 144.0}, {"member": "n = 1 (Zr29La2TiO63)", "r²SCAN+rVV10": 117.7, "r²SCAN": 129.3, "PBEsol": 121.1, "LDA": 117.8, "HSE06": 148.4}, {"member": "n = 2 (Zr26La4Ti2O62)", "note": "No value, as the reversed state relaxed to a structure nearer to the tetragonal phase."}], "agreement": {"margin": 2.0, "all methods": {"on_each_member's_sign": {"agree": 2, "disagree": 0}, "on_each_pair's_order": {"agree": 1, "disagree": 0}}, "r²SCAN against r²SCAN+rVV10": {"on_each_member's_sign": {"agree": 2, "disagree": 0}, "on_each_pair's_order": {"agree": 1, "disagree": 0}, "mean_difference": 12.5, "mean_absolute_difference_as_percent_of_the_mean_size": 10.1, "mean_absolute_difference_in_changes_between_members_as_percent_of_their_mean_size": 14.9}, "PBEsol against r²SCAN+rVV10": {"on_each_member's_sign": {"agree": 2, "disagree": 0}, "on_each_pair's_order": {"agree": 1, "disagree": 0}, "mean_difference": 4.55, "mean_absolute_difference_as_percent_of_the_mean_size": 3.7, "mean_absolute_difference_in_changes_between_members_as_percent_of_their_mean_size": 20.2}, "LDA against r²SCAN+rVV10": {"on_each_member's_sign": {"agree": 2, "disagree": 0}, "on_each_pair's_order": {"agree": 1, "disagree": 0}, "mean_difference": 0.85, "mean_absolute_difference_as_percent_of_the_mean_size": 0.7, "mean_absolute_difference_in_changes_between_members_as_percent_of_their_mean_size": 13.2}, "HSE06 against r²SCAN+rVV10": {"on_each_member's_sign": {"agree": 2, "disagree": 0}, "on_each_pair's_order": {"agree": 1, "disagree": 0}, "mean_absolute_difference_as_percent_of_the_mean_size": 26.5, "mean_absolute_difference_in_changes_between_members_as_percent_of_their_mean_size": 35.1}}}, {"quantity": "the barrier on the lowest free path found, in meV per formula unit", "methods_and_checks": ["DFT, from structures that the learned potential PET-MAD proposed. Each semilocal functional has its own relaxations, and any other method is a single point on those of r²SCAN+rVV10. A barrier is its top over the starting state, so it leaves out the larger climb from any lower structure on the way. On a free path the rows of atoms needn't reverse in step, so its barrier depends on the cell's size. The main method is r²SCAN+rVV10. The other methods have only the saddle that is highest in the main one. Barriers have no measured values. The nearest checks against measurements follow, for r²SCAN+rVV10. The steepest slope of a uniform reversal's energy against its polarisation, on the route where it's least, against the coercive fields along c of (111) HfO2 films with Ce, Y or Zr: 7.7 times as large on 5 values (mark 50%). This missed our marks. Films switch by nuclei and moving walls."], "members": [{"member": "n = 0 (Zr32O64)", "note": "Its rows are in step at its top.", "r²SCAN+rVV10": 42.2, "r²SCAN": 40.8, "PBEsol": 41.6, "LDA": 38.3, "HSE06": 40.9}, {"member": "n = 1 (Zr29La2TiO63)", "r²SCAN+rVV10": 14.4, "r²SCAN": 12.8, "PBEsol": 12.5, "LDA": 10.4, "HSE06": 10.2}, {"member": "n = 2 (Zr26La4Ti2O62)", "note": "No value, for a reason that its own record gives."}], "agreement": {"margin": 2.0, "all methods": {"on_each_member's_sign": {"agree": 2, "disagree": 0}, "on_each_pair's_order": {"agree": 1, "disagree": 0}}, "r²SCAN against r²SCAN+rVV10": {"on_each_member's_sign": {"agree": 2, "disagree": 0}, "on_each_pair's_order": {"agree": 1, "disagree": 0}, "mean_difference": -1.5, "mean_absolute_difference_as_percent_of_the_mean_size": 5.3, "mean_absolute_difference_in_changes_between_members_as_percent_of_their_mean_size": 0.7}, "PBEsol against r²SCAN+rVV10": {"on_each_member's_sign": {"agree": 2, "disagree": 0}, "on_each_pair's_order": {"agree": 1, "disagree": 0}, "mean_difference": -1.25, "mean_absolute_difference_as_percent_of_the_mean_size": 4.4, "mean_absolute_difference_in_changes_between_members_as_percent_of_their_mean_size": 4.7}, "LDA against r²SCAN+rVV10": {"on_each_member's_sign": {"agree": 2, "disagree": 0}, "on_each_pair's_order": {"agree": 1, "disagree": 0}, "mean_difference": -3.95, "mean_absolute_difference_as_percent_of_the_mean_size": 14.0, "mean_absolute_difference_in_changes_between_members_as_percent_of_their_mean_size": 0.4}, "HSE06 against r²SCAN+rVV10": {"on_each_member's_sign": {"agree": 2, "disagree": 0}, "on_each_pair's_order": {"agree": 1, "disagree": 0}, "mean_difference": -2.75, "mean_absolute_difference_as_percent_of_the_mean_size": 9.7, "mean_absolute_difference_in_changes_between_members_as_percent_of_their_mean_size": 10.4}}}, {"quantity": "the polarisation that reverses by the tetragonal structure, in μC/cm²", "methods_and_checks": ["DFT, from structures that the learned potential PET-MAD proposed. Each semilocal functional has its own relaxations, and any other method is a single point on those of r²SCAN+rVV10. The nearest checks against measurements follow, for r²SCAN+rVV10. The polarisation by the tetragonal route, against spontaneous ones inferred from Y-doped HfO2 films: 12% off on 3 values (mark 20%). This met our marks. That polarisation, against √3 times the remanent one of (111) HfO2 films with Ce, Y or Zr: 2.1 times as large on 5 values (mark 20%); the changes are 46% off; 2 of 2 go the right way. This missed our marks. A remanent value counts only the part of a film that is polar and switches."], "members": [{"member": "n = 0 (Zr32O64)", "r²SCAN+rVV10": 53.7, "r²SCAN": 51.7, "PBEsol": 54.5, "LDA": 56.4}, {"member": "n = 1 (Zr29La2TiO63)", "r²SCAN+rVV10": 46.8, "r²SCAN": 44.4, "PBEsol": 47.3, "LDA": 48.9}, {"member": "n = 2 (Zr26La4Ti2O62)", "note": "No value, as the reversed state relaxed to a structure nearer to the tetragonal phase."}], "agreement": {"margin": 0.3, "all methods": {"on_each_member's_sign": {"agree": 2, "disagree": 0}, "on_each_pair's_order": {"agree": 1, "disagree": 0}}, "r²SCAN against r²SCAN+rVV10": {"on_each_member's_sign": {"agree": 2, "disagree": 0}, "on_each_pair's_order": {"agree": 1, "disagree": 0}, "mean_difference": -2.2, "mean_absolute_difference_as_percent_of_the_mean_size": 4.4, "mean_absolute_difference_in_changes_between_members_as_percent_of_their_mean_size": 5.8}, "PBEsol against r²SCAN+rVV10": {"on_each_member's_sign": {"agree": 2, "disagree": 0}, "on_each_pair's_order": {"agree": 1, "disagree": 0}, "mean_difference": 0.65, "mean_absolute_difference_as_percent_of_the_mean_size": 1.3, "mean_absolute_difference_in_changes_between_members_as_percent_of_their_mean_size": 4.3}, "LDA against r²SCAN+rVV10": {"on_each_member's_sign": {"agree": 2, "disagree": 0}, "on_each_pair's_order": {"agree": 1, "disagree": 0}, "mean_difference": 2.4, "mean_absolute_difference_as_percent_of_the_mean_size": 4.8, "mean_absolute_difference_in_changes_between_members_as_percent_of_their_mean_size": 8.7}}}, {"quantity": "the polarisation that reverses across the cation planes, in μC/cm²", "methods_and_checks": ["DFT, from structures that the learned potential PET-MAD proposed. Each semilocal functional has its own relaxations, and any other method is a single point on those of r²SCAN+rVV10. The nearest checks against measurements follow, for r²SCAN+rVV10. The polarisation by the tetragonal route, against spontaneous ones inferred from Y-doped HfO2 films: 12% off on 3 values (mark 20%). This met our marks. That polarisation, against √3 times the remanent one of (111) HfO2 films with Ce, Y or Zr: 2.1 times as large on 5 values (mark 20%); the changes are 46% off; 2 of 2 go the right way. This missed our marks. A remanent value counts only the part of a film that is polar and switches."], "members": [{"member": "n = 0 (Zr32O64)", "r²SCAN+rVV10": 66.5, "r²SCAN": 67.8, "PBEsol": 66.2, "LDA": 66.1}, {"member": "n = 1 (Zr29La2TiO63)", "r²SCAN+rVV10": 66.3, "r²SCAN": 69.3, "PBEsol": 66.5, "LDA": 66.5}, {"member": "n = 2 (Zr26La4Ti2O62)", "note": "No value, as the reversed state relaxed to a structure nearer to the tetragonal phase."}], "agreement": {"margin": 0.3, "all methods": {"on_each_member's_sign": {"agree": 2, "disagree": 0}, "on_each_pair's_order": {"agree": 0, "disagree": 0, "too_close_to_tell": 1}}, "r²SCAN against r²SCAN+rVV10": {"on_each_member's_sign": {"agree": 2, "disagree": 0}, "on_each_pair's_order": {"agree": 0, "disagree": 0, "too_close_to_tell": 1}, "mean_difference": 2.15, "mean_absolute_difference_as_percent_of_the_mean_size": 3.2, "mean_absolute_difference_in_changes_between_members_as_percent_of_their_mean_size": null}, "PBEsol against r²SCAN+rVV10": {"on_each_member's_sign": {"agree": 2, "disagree": 0}, "on_each_pair's_order": {"agree": 0, "disagree": 0, "too_close_to_tell": 1}, "mean_difference": -0.05, "mean_absolute_difference_as_percent_of_the_mean_size": 0.4, "mean_absolute_difference_in_changes_between_members_as_percent_of_their_mean_size": null}, "LDA against r²SCAN+rVV10": {"on_each_member's_sign": {"agree": 2, "disagree": 0}, "on_each_pair's_order": {"agree": 0, "disagree": 0, "too_close_to_tell": 1}, "mean_difference": -0.1, "mean_absolute_difference_as_percent_of_the_mean_size": 0.5, "mean_absolute_difference_in_changes_between_members_as_percent_of_their_mean_size": null}}}]}